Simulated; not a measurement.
{"formula": "C15H12ClNO2", "space_group": "C2", "property": "spin–orbit splittings at the band edges", "method": {"name": "r²SCAN with spin–orbit coupling", "program": "dft", "known_error": "In our tests on 11 semiconductors with no atom heavier than tellurium, r²SCAN's split-off energies were typically 5% under the measured ones (in Carrier and Wei, arXiv:cond-mat/0403409), while its gaps are usually too narrow, and its spin splittings have had only one test against measurement (Sakano et al., arXiv:1205.3005)."}, "notes": ["The bands, and so the gap, were made self-consistent with spin–orbit coupling, with no atom moved.", "Coordinates of k are in the reciprocal axes of the conventional cell.", "The remaining notes are on the crystal's structure and ground state.", "In a crystal of molecules, the gap in r²SCAN+rVV10 was typically 35 to 45% narrower than by G₀W₀ in our tests."], "values": {"r²SCAN_gap_without_the_coupling_eV": 3.89, "r²SCAN_gap_with_the_coupling_eV": 3.89, "valence_top_at": "zone-boundary point k = (0.5, 0.5, 0)", "conduction_bottom_at": "near k = (0.08, 0, −0.08)", "valence_spin_splitting_meV": 0, "valence_spin_splitting_coefficient_α_eV_Å": "under 0.05", "conduction_spin_splitting_meV": 0, "conduction_spin_splitting_coefficient_α_eV_Å": "under 0.05"}, "structure": {"cell": {"a": 17.938, "b": 4.837, "c": 14.933, "beta": 106.18}, "sites": [["C", "4c", 0, -0.004, 0.2442], ["C", "4c", 0.0415, 0.3102, 0.1372], ["C", "4c", 0.0686, 0.163, 0.2318], ["C", "4c", 0.0865, 0.3282, 0.3975], ["C", "4c", 0.1052, 0.3514, 0.3132], ["C", "4c", 0.121, 0.5, 0.472], ["C", "4c", 0.1609, 0.5494, 0.3083], ["C", "4c", 0.1685, 0.2326, 0.1141], ["C", "4c", 0.1742, 0.7016, 0.4655], ["C", "4c", 0.174, 0.6174, 0.8135], ["C", "4c", 0.1942, 0.7241, 0.3824], ["C", "4c", 0.2034, 0.0311, 0.0726], ["C", "4c", 0.2137, 0.3776, 0.191], ["C", "4c", 0.2081, 0.8197, 0.7719], ["C", "4c", 0.2179, 0.4759, 0.8915], ["H", "4c", 0.0181, 0.8593, 0.3046], ["H", "4c", 0.0233, 0.8671, 0.817], ["H", "4c", 0.0463, 0.1313, 0.7474], ["H", "4c", 0.0447, 0.1767, 0.4059], ["H", "4c", 0.0671, 0.3629, 0.0134], ["H", "4c", 0.1137, 0.0178, 0.2257], ["H", "4c", 0.1127, 0.5713, 0.7866], ["H", "4c", 0.1682, 0.9155, 0.0135], ["H", "4c", 0.1748, 0.9371, 0.7123], ["H", "4c", 0.1999, 0.8368, 0.5238], ["H", "4c", 0.1907, 0.3187, 0.9233], ["H", "4c", 0.2356, 0.8779, 0.3736], ["O", "4c", 0.0241, 0.4125, 0.89], ["O", "4c", 0.18, 0.5947, 0.2262], ["N", "4c", 0.0889, 0.2949, 0.0811], ["Cl", "4c", 0.0974, 0.4581, 0.5765]], "relaxed_in": "r²SCAN+rVV10", "starting_structure": "a measured one from the Crystallography Open Database"}, "ground_state": {"method": "r²SCAN+rVV10", "program": "dft", "energy_above_hull_meV_per_atom": 248, "magnetic_order": "none"}, "notes_on_the_results": {"notes": ["Without the coupling, neither edge is a threefold level that lies clear of the other bands, so no split-off energy is given.", "Spins at the valence edge: the band's two branches lie within 1 meV of each other. Near the zone-boundary point k = (0.5, 0.5, 0) they have no splitting that is linear in k, or one with a coefficient under 0.05 eV Å.", "Spins at the conduction edge: the band's two branches lie within 1 meV of each other. Near Γ they have no splitting that is linear in k, or one with a coefficient under 0.05 eV Å."]}, "run_times": {"this_property": ["r²SCAN single point, 2 runs (62 atoms): 12 s (25 k-points) and 23 s (80 k-points) on 16 vCPUs (AMD EPYC).", "r²SCAN single point with band energies, 2 runs (62 atoms, 25 k-points): 17 s (bands at 31 k-points) and 36 s (bands at 53 k-points) on 16 vCPUs (AMD EPYC).", "r²SCAN+SOC single point with band energies (62 atoms, 25 k-points, with a search for the band edges over many further k-points): 2.1 min on 16 vCPUs (AMD EPYC).", "Together these used 57 vCPU-minutes."]}}